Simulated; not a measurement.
{"material": "amorphous Hf₀.₇Al₀.₃O₁.₈₅ on AlGaAs₂", "family": "amorphous insulators on silicon, germanium and other cubic channels", "design": {"channel": "AlGaAs2", "host": "Hf", "guest": "Al", "share": 0.3, "nitrogen": 0}, "what": "band alignment of amorphous Hf₀.₇Al₀.₃O₁.₈₅ and AlGaAs₂(001), as the mean of 10 stacks", "method": "A stack is periodic, with two abrupt interfaces on AlGaAs₂(001), and has no native oxide, interlayer, hydrogen or fixed charge. Both of the channel's faces end in Al and Ga. The insulator has just enough extra anions to take the electrons of the faces' cut bonds. The channel is an unstrained, ordered cell of eight atoms, and not a random alloy. The insulator was melted and quenched between the faces by the learned potential PET-MAD, with every mass set to 25 u, under restraints that keep the channel whole, its back bonds free of anions, the anions apart and the film unpolarised. Then r²SCAN relaxed it for up to about eight steps at one k-point, with the channel's inner planes held, and lined up the two sides by the potentials at their atoms. The insulator's edges are medians over 6 cells of the glass alone, which PET-MAD quenched and r²SCAN relaxed. They are from PBE0 with 1/ε∞ of exact exchange, in one snapshot of PET-MAD's zero-point and 300 K vibrations. The channel's edges are HSE06's at r²SCAN's lattice, with the valence edge raised as spin–orbit coupling raises r²SCAN's. The code is our DFT code, but for the channel's lattice and spin–orbit shift and the glass's ε∞, which are VASP's. The optical permittivity is from r²SCAN in VASP.", "check_against_measurements": {"summary": "This method failed its check, against internal photoemission from one group on 12 channels and photoemission from seven groups on silicon. Between channels, a change in the insulator's conduction edge over the channel's valence edge was 0.68 eV off (root mean square), where 0.5 was allowed and predicting no change gives 0.70. A change of insulator was 0.69 eV off for electrons, against 0.64, and 0.87 for holes, against 0.92. Without silica, both were about twice as far off as predicting no change. Against internal photoemission, the conduction edges of insulators other than silica lay 0.5 eV too low on silicon, on average, and 0.5 eV too high on germanium. Barriers for holes were 0.7 eV too high on average, and Al₂O₃'s and HfO₂'s on silicon 0.9 to 2.3 eV too high. Nine of the alloy channels weren't compared, SiGe among them. The channel's gap, which the barrier for electrons subtracts, is unchecked, as are the density, the permittivity and the bonds.", "properties": {}}, "caveats": ["The potential feels no long-range field, and it sets where the ions near the interface end up, and so the interface's dipole. Melting eight pairs again in r²SCAN moved their mean barriers by up to 0.7 eV, and the standard errors leave that out.", "A stack has a gap if r²SCAN gives it over 0.3 eV at its one k-point. The others are averaged in, and the mean is unsound if they are the majority.", "By our own rule, a cell is partly crystallised if its cations' strongest Bragg peak is over half a perfect crystal's. Glassy ones have 0.15 to 0.4 of it, and some lie between.", "The hybrid's gaps of these glasses can miss those of real films by about 2 eV either way. Silica's is 9.9 eV against a measured 8.9 (Afanas'ev and Stesmans, 2000)."], "percent_of_stacks_with_a_gap": 100.0, "channel_gap_ev": 1.736, "values": {"electron_barrier_ev": 1.351, "hole_barrier_ev": 3.29, "insulator_gap_ev": 6.377, "density_g_cm3": 7.587, "optical_permittivity": 3.76}, "standard_errors_of_sampling": {"electron_barrier_ev": 0.126, "hole_barrier_ev": 0.098, "insulator_gap_ev": 0.143, "density_g_cm3": 0.048, "optical_permittivity": 0.027}, "standard_deviation_between_stacks_ev": 0.26, "with_the_glass_edges_from": {"r2scan": {"electron_barrier_ev": 0.592, "hole_barrier_ev": 2.264}, "hse06": {"electron_barrier_ev": 0.949, "hole_barrier_ev": 2.986}, "dielectric_dependent_pbe0_at_rest": {"electron_barrier_ev": 1.371, "hole_barrier_ev": 3.474}}, "partly_crystallised_but_counted_with_the_rest": {"stacks": "0 of 10", "cells_of_the_glass": "0 of 6"}, "definitions": "The barrier for holes is the channel's valence edge less the insulator's, and that for electrons is the insulator's conduction edge less the channel's. By our own rule, the glass's valence edge passes over one filled level for every 20 anions, which in oxides usually puts it 0.2 to 0.7 eV under the highest, and with nitrogen can put it further. Its conduction edge passes over up to as many empty levels that are spread over fewer than ten atoms.", "run_times": ["r²SCAN and HSE06 on the channel's crystal in our DFT code (8 atoms): 41 s on 16 vCPUs (AMD EPYC).", "melt, quench and vibrations of the glass with PET-MAD, 6 runs (114 atoms): 2,317 to 2,909 s each on 4 vCPUs (AMD EPYC).", "r²SCAN relaxation of the glass in our DFT code, 6 runs (114 atoms): 196 to 564 s each on 16 vCPUs (AMD EPYC, Intel Xeon).", "levels of the glass in our DFT code, once with HSE06 and twice with dielectric-dependent PBE0, 6 runs (114 atoms): 466 to 752 s each on 16 vCPUs (AMD EPYC).", "melt and quench of the insulator on the channel with PET-MAD, 10 runs (234 atoms): 655 to 1,083 s each on 16 vCPUs (AMD EPYC, Intel Xeon).", "r²SCAN relaxation of the stack in our DFT code, 10 runs (234 atoms): 246 to 493 s each on 16 vCPUs (AMD EPYC, Intel Xeon)."]}